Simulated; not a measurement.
{"formula": "La5Rh2", "space_group": "C2/c", "property": "surface energy and work function", "of": {"face": "(1 0 0)", "termination": "La, with Rh at 1.79 Å beneath it as cut"}, "method": {"name": "r²SCAN on a slab", "program": "dft", "known_error": "In our r²SCAN tests on four faces of Fe and Ni, work functions were 0.25 to 1.0 eV too low, and Fe's mean surface energy matched measurement; other magnets' are untested."}, "notes": ["The slab was started in the crystal's magnetic order, and no other was tried at the face.", "The surface stress is rough: in our test on one face of a metal, it went from 0.8 to 1.9 N/m with the mesh and the thickness.", "The cut breaks 28.3 La–La (3.66 to 3.94 Å) and 8.1 La–Rh (3.42 Å) bonds per nm², for the two new faces together.", "The slab is bare and stoichiometric. A learned potential (PET-OMat) chose its cut and starting positions, from which r²SCAN relaxed it. A reconstruction may have been missed, and no other thickness was tried."], "caution": "The crystal's structure or ground state is in some doubt; see the notes after the results.", "values": {"surface_energy_J_per_m2": 0.79, "work_function_eV": 2.48, "tensile_surface_stress_averaged_over_directions_N_per_m": 0.6, "outer_atoms_move_out_from_slab_middle_A": {"La": -0.14}}, "structure": {"cell": {"a": 17.326, "b": 6.75, "c": 7.333, "beta": 95.86}, "sites": [["La", "4e", 0, 0.0744, 0.25], ["La", "8f", 0.0934, 0.3962, 0.9122], ["La", "8f", 0.2142, 0.066, 0.3287], ["Rh", "8f", 0.1101, 0.2037, 0.5861]], "relaxed_in": "r²SCAN", "starting_structure": "a calculated one from the Alexandria database", "slab": {"atoms": 28, "thickness_A": 17.2, "surface_cell": {"a": 6.75, "b": 7.33, "gamma": 90.0}}}, "ground_state": {"method": "r²SCAN", "program": "dft", "energy_above_hull_meV_per_atom": 8, "magnetic_order": "ferromagnetic", "kind_of_order_is_decided_in_this_method": false}, "notes_on_the_results": {"notes": ["The remaining notes are on the crystal's structure and ground state.", "The magnetic order is undecided, since the lowest states are too close to rank with confidence. DFT often gives a metal weak moments that the real one lacks, so this one's may not be real."]}, "run_times": {"this_property": ["The learned potential PET-OMat, first guess at the structure, which DFT may not use (14 atoms): 10 s on 4 vCPUs (AMD EPYC).", "The learned potential PET-OMat, screening and relaxations of candidate slabs, 3 runs (at most 96 atoms): from 61 s (1 face) to 4.3 min (15 faces) on 16 vCPUs, summing to 6.4 min.", "r²SCAN relaxation in a fixed cell, 3 runs (28 atoms, spin-polarised, cell with vacuum): from 23 min (30 k-points, 7 steps) to 44 min (24 k-points, 9 steps) on 16 vCPUs (AMD EPYC), summing to 91 min.", "r²SCAN single point, 3 runs (spin-polarised): from 4.8 min (28 atoms, 72 k-points, cell with vacuum) to 8.1 min (14 atoms, 576 k-points) on 16 vCPUs (AMD EPYC), summing to 20 min.", "r²SCAN single point (28 atoms, 54 k-points, spin-polarised, cell with vacuum): 37 min on 32 vCPUs (AMD EPYC).", "r²SCAN single point, with its SCF unconverged (28 atoms, 54 k-points, spin-polarised, cell with vacuum): 44 min on 16 vCPUs (Intel Xeon).", "r²SCAN relaxation in a fixed cell, with its SCF unconverged (56 atoms, 12 k-points, spin-polarised, cell with vacuum, 5 steps): 5.5 h on 16 vCPUs (AMD EPYC).", "r²SCAN relaxation in a fixed cell, out of memory (56 atoms, 12 k-points, spin-polarised, cell with vacuum): 2 s on 32 vCPUs (AMD EPYC).", "r²SCAN relaxation in a fixed cell, unfinished (56 atoms, 12 k-points, spin-polarised, cell with vacuum): 13 h on 16 vCPUs (AMD EPYC).", "Together these used 350 vCPU-hours.", "These runs were for 3 cuts of its faces together."]}}